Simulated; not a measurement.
{"series": "A molecule breaks one of a surface atom's bonds (the etchant: H₂; the proton's relay: none; the atom's end groups: H; the atom's bonds to the solid: 3; the kind of bond: one to the solid)", "what_changes": "the surface and its site, and where an atom has unlike bonds the one that breaks", "about": "These values are gathered from the members' own records, and the series may have further members that aren't given here. A pair of members is compared in the methods that have both. The methods disagree on it if two put it in opposite orders, each by more than any stated margin, and it's otherwise too close to tell if one is within that margin. Signs are counted likewise. A percentage is null where the mean size is within the margin. Agreement between methods doesn't show that they're right.", "quantities": [{"quantity": "the barrier from the lowest earlier minimum on the surface to the saddle, in eV", "methods_and_checks": ["Plane-wave PAW DFT on slabs in VASP 6.6.1, with no zero-point terms. A learned potential proposed the structures, r²SCAN+rVV10 converged them, and any other method is a single point on those. Where 17 saddles from the same search were set against experiments, mostly for small molecules on silicon and metals, r²SCAN+rVV10's energy from the gas was off by 0.38 eV on average (70% of their mean size), and too low in 16. Against seven measured activation energies of eliminations from silanes, halodisilanes and germanes in the gas, r²SCAN+rVV10 with zero-point terms was off by 0.18 eV on average (8%), and missed our mark on the changes between like reactions (0.28 eV off, or about 100% of their mean size). On those molecules ωB97M-V (7%) and CCSD(T) (5%) met our marks. The highest step of one atom's removal didn't predict the measured activation energies of eight whole etches of Si and SiO₂, and missed our mark. Three of those, all by halogens or their atoms, had a stage for which no path to a stable product was found, and the other five were off by 0.8 eV on average (about 80%). These checks, and any counts of repeated searches, are from calculations in our DFT code, another code. The quickest 26 of 28 steps that were searched afresh in both codes had the same sort of outcome, though in one a search found only a part of the path. Their r²SCAN+rVV10 barriers and other energies differed by a mean 0.018 eV (under 2%), and by at most 0.05 eV but for two reaction energies (0.13 and 0.28 eV), whose searches probably found different products. The other 2 weren't compared. RPBE has no dispersion term, so can put a state that dispersion binds, as it does a large adsorbed molecule, far too high. The methods' agreement is therefore also counted without it. A value “on a cluster” is a hybrid's on the slab, corrected to the named method on a cluster that is cut from it, and so isn't independent of that hybrid's."], "members": [{"member": "Ge(100)-(2×1), with one H on each dimer atom; site 1; (*Ge)₂(*GeH)GeH; bond to *Ge (a back bond)", "r²SCAN+rVV10": 2.58, "HSE06-D3(BJ)": 2.63, "rev-vdW-DF2": 2.21, "RPBE": 2.27, "ωB97M-V on a cluster": 2.9}, {"member": "Ge(100)-(2×1), with one H on each dimer atom; site 1; (*Ge)₂(*GeH)GeH; bond to *GeH (a dimer bond)", "r²SCAN+rVV10": 2.12, "HSE06-D3(BJ)": 2.07, "rev-vdW-DF2": 1.83, "RPBE": 2.02, "ωB97M-V on a cluster": 2.05}, {"member": "Ge(110), with one H on each top Ge atom; site 1; (*Ge)(*GeH)₂GeH; bond to *Ge (a back bond)", "r²SCAN+rVV10": 2.57, "HSE06-D3(BJ)": 2.55, "rev-vdW-DF2": 2.3, "RPBE": 2.4, "ωB97M-V on a cluster": 2.67}, {"member": "Ge(110), with one H on each top Ge atom; site 1; (*Ge)(*GeH)₂GeH; bond to *GeH (a chain bond)", "r²SCAN+rVV10": 2.87, "CCSD(T) on a cluster": 3.16, "HSE06-D3(BJ)": 2.86, "rev-vdW-DF2": 2.7, "RPBE": 2.93, "ωB97M-V on a cluster": 3.0}, {"member": "Ge(111), with one H on each top Ge atom; site 1; (*Ge)₃GeH; bond to *Ge (a back bond)", "r²SCAN+rVV10": 2.77, "HSE06-D3(BJ)": 2.79, "rev-vdW-DF2": 2.64, "RPBE": 2.84, "ωB97M-V on a cluster": 2.94}, {"member": "Si(110), with one H on each top Si atom; site 1; (*Si)(*SiH)₂SiH; bond to *Si (a back bond)", "r²SCAN+rVV10": 2.74, "CCSD(T) on a cluster": 2.98, "HSE06-D3(BJ)": 2.7, "rev-vdW-DF2": 2.65, "RPBE": 2.75, "ωB97M-V on a cluster": 2.89}, {"member": "Si(110), with one H on each top Si atom; site 1; (*Si)(*SiH)₂SiH; bond to *SiH (a chain bond)", "r²SCAN+rVV10": 2.88, "CCSD(T) on a cluster": 3.2, "HSE06-D3(BJ)": 2.92, "rev-vdW-DF2": 2.83, "RPBE": 3.02, "ωB97M-V on a cluster": 3.13}], "agreement": {"margin": 0.03, "all methods but RPBE and ωB97M-V on a cluster and CCSD(T) on a cluster": {"on_each_member's_sign": {"agree": 7, "disagree": 0}, "on_each_pair's_order": {"agree": 18, "disagree": 1, "too_close_to_tell": 2}}, "all methods": {"on_each_member's_sign": {"agree": 7, "disagree": 0}, "on_each_pair's_order": {"agree": 17, "disagree": 1, "too_close_to_tell": 3}}, "HSE06-D3(BJ) against r²SCAN+rVV10": {"on_each_member's_sign": {"agree": 7, "disagree": 0}, "on_each_pair's_order": {"agree": 18, "disagree": 0, "too_close_to_tell": 3}, "mean_difference": -0.00143, "mean_absolute_difference_as_percent_of_the_mean_size": 1.2, "mean_absolute_difference_in_changes_between_members_as_percent_of_their_mean_size": 16.3}, "rev-vdW-DF2 against r²SCAN+rVV10": {"on_each_member's_sign": {"agree": 7, "disagree": 0}, "on_each_pair's_order": {"agree": 18, "disagree": 0, "too_close_to_tell": 3}, "mean_difference": -0.196, "mean_absolute_difference_as_percent_of_the_mean_size": 7.4, "mean_absolute_difference_in_changes_between_members_as_percent_of_their_mean_size": 48.9}, "RPBE against r²SCAN+rVV10": {"on_each_member's_sign": {"agree": 7, "disagree": 0}, "on_each_pair's_order": {"agree": 18, "disagree": 0, "too_close_to_tell": 3}, "mean_difference": -0.0429, "mean_absolute_difference_as_percent_of_the_mean_size": 4.6, "mean_absolute_difference_in_changes_between_members_as_percent_of_their_mean_size": 64.8}, "ωB97M-V on a cluster against r²SCAN+rVV10": {"on_each_member's_sign": {"agree": 7, "disagree": 0}, "on_each_pair's_order": {"agree": 17, "disagree": 0, "too_close_to_tell": 4}, "mean_difference": 0.15, "mean_absolute_difference_as_percent_of_the_mean_size": 6.4, "mean_absolute_difference_in_changes_between_members_as_percent_of_their_mean_size": 49.2}, "CCSD(T) on a cluster against r²SCAN+rVV10": {"on_each_member's_sign": {"agree": 3, "disagree": 0}, "on_each_pair's_order": {"agree": 2, "disagree": 0, "too_close_to_tell": 1}, "mean_difference": 0.283, "mean_absolute_difference_as_percent_of_the_mean_size": 10.0, "mean_absolute_difference_in_changes_between_members_as_percent_of_their_mean_size": 57.1}}}, {"quantity": "the largest rise on the whole way from the reactants to the products, any desorption included, in eV", "methods_and_checks": ["Plane-wave PAW DFT on slabs in VASP 6.6.1, with no zero-point terms. A learned potential proposed the structures, r²SCAN+rVV10 converged them, and any other method is a single point on those. Where 17 saddles from the same search were set against experiments, mostly for small molecules on silicon and metals, r²SCAN+rVV10's energy from the gas was off by 0.38 eV on average (70% of their mean size), and too low in 16. Against seven measured activation energies of eliminations from silanes, halodisilanes and germanes in the gas, r²SCAN+rVV10 with zero-point terms was off by 0.18 eV on average (8%), and missed our mark on the changes between like reactions (0.28 eV off, or about 100% of their mean size). On those molecules ωB97M-V (7%) and CCSD(T) (5%) met our marks. The highest step of one atom's removal didn't predict the measured activation energies of eight whole etches of Si and SiO₂, and missed our mark. Three of those, all by halogens or their atoms, had a stage for which no path to a stable product was found, and the other five were off by 0.8 eV on average (about 80%). These checks, and any counts of repeated searches, are from calculations in our DFT code, another code. The quickest 26 of 28 steps that were searched afresh in both codes had the same sort of outcome, though in one a search found only a part of the path. Their r²SCAN+rVV10 barriers and other energies differed by a mean 0.018 eV (under 2%), and by at most 0.05 eV but for two reaction energies (0.13 and 0.28 eV), whose searches probably found different products. The other 2 weren't compared. RPBE has no dispersion term, so can put a state that dispersion binds, as it does a large adsorbed molecule, far too high. The methods' agreement is therefore also counted without it. A value “on a cluster” is a hybrid's on the slab, corrected to the named method on a cluster that is cut from it, and so isn't independent of that hybrid's."], "members": [{"member": "Ge(100)-(2×1), with one H on each dimer atom; site 1; (*Ge)₂(*GeH)GeH; bond to *Ge (a back bond)", "r²SCAN+rVV10": 2.58, "HSE06-D3(BJ)": 2.63, "rev-vdW-DF2": 2.21, "RPBE": 2.34, "ωB97M-V on a cluster": 2.9}, {"member": "Ge(100)-(2×1), with one H on each dimer atom; site 1; (*Ge)₂(*GeH)GeH; bond to *GeH (a dimer bond)", "r²SCAN+rVV10": 2.12, "HSE06-D3(BJ)": 2.07, "rev-vdW-DF2": 1.83, "RPBE": 2.02, "ωB97M-V on a cluster": 2.05}, {"member": "Ge(110), with one H on each top Ge atom; site 1; (*Ge)(*GeH)₂GeH; bond to *Ge (a back bond)", "r²SCAN+rVV10": 2.57, "HSE06-D3(BJ)": 2.55, "rev-vdW-DF2": 2.3, "RPBE": 2.4, "ωB97M-V on a cluster": 2.67}, {"member": "Ge(110), with one H on each top Ge atom; site 1; (*Ge)(*GeH)₂GeH; bond to *GeH (a chain bond)", "r²SCAN+rVV10": 2.87, "CCSD(T) on a cluster": 3.16, "HSE06-D3(BJ)": 2.86, "rev-vdW-DF2": 2.7, "RPBE": 2.93, "ωB97M-V on a cluster": 3.0}, {"member": "Ge(111), with one H on each top Ge atom; site 1; (*Ge)₃GeH; bond to *Ge (a back bond)", "r²SCAN+rVV10": 2.77, "HSE06-D3(BJ)": 2.79, "rev-vdW-DF2": 2.64, "RPBE": 2.84, "ωB97M-V on a cluster": 2.94}, {"member": "Si(110), with one H on each top Si atom; site 1; (*Si)(*SiH)₂SiH; bond to *Si (a back bond)", "r²SCAN+rVV10": 2.74, "CCSD(T) on a cluster": 2.98, "HSE06-D3(BJ)": 2.7, "rev-vdW-DF2": 2.65, "RPBE": 2.75, "ωB97M-V on a cluster": 2.89}, {"member": "Si(110), with one H on each top Si atom; site 1; (*Si)(*SiH)₂SiH; bond to *SiH (a chain bond)", "r²SCAN+rVV10": 2.88, "CCSD(T) on a cluster": 3.2, "HSE06-D3(BJ)": 2.92, "rev-vdW-DF2": 2.83, "RPBE": 3.02, "ωB97M-V on a cluster": 3.13}], "agreement": {"margin": 0.03, "all methods but RPBE and ωB97M-V on a cluster and CCSD(T) on a cluster": {"on_each_member's_sign": {"agree": 7, "disagree": 0}, "on_each_pair's_order": {"agree": 18, "disagree": 1, "too_close_to_tell": 2}}, "all methods": {"on_each_member's_sign": {"agree": 7, "disagree": 0}, "on_each_pair's_order": {"agree": 17, "disagree": 1, "too_close_to_tell": 3}}, "HSE06-D3(BJ) against r²SCAN+rVV10": {"on_each_member's_sign": {"agree": 7, "disagree": 0}, "on_each_pair's_order": {"agree": 18, "disagree": 0, "too_close_to_tell": 3}, "mean_difference": -0.00143, "mean_absolute_difference_as_percent_of_the_mean_size": 1.2, "mean_absolute_difference_in_changes_between_members_as_percent_of_their_mean_size": 16.3}, "rev-vdW-DF2 against r²SCAN+rVV10": {"on_each_member's_sign": {"agree": 7, "disagree": 0}, "on_each_pair's_order": {"agree": 18, "disagree": 0, "too_close_to_tell": 3}, "mean_difference": -0.196, "mean_absolute_difference_as_percent_of_the_mean_size": 7.4, "mean_absolute_difference_in_changes_between_members_as_percent_of_their_mean_size": 48.9}, "RPBE against r²SCAN+rVV10": {"on_each_member's_sign": {"agree": 7, "disagree": 0}, "on_each_pair's_order": {"agree": 18, "disagree": 0, "too_close_to_tell": 3}, "mean_difference": -0.0329, "mean_absolute_difference_as_percent_of_the_mean_size": 4.3, "mean_absolute_difference_in_changes_between_members_as_percent_of_their_mean_size": 58.0}, "ωB97M-V on a cluster against r²SCAN+rVV10": {"on_each_member's_sign": {"agree": 7, "disagree": 0}, "on_each_pair's_order": {"agree": 17, "disagree": 0, "too_close_to_tell": 4}, "mean_difference": 0.15, "mean_absolute_difference_as_percent_of_the_mean_size": 6.4, "mean_absolute_difference_in_changes_between_members_as_percent_of_their_mean_size": 49.2}, "CCSD(T) on a cluster against r²SCAN+rVV10": {"on_each_member's_sign": {"agree": 3, "disagree": 0}, "on_each_pair's_order": {"agree": 2, "disagree": 0, "too_close_to_tell": 1}, "mean_difference": 0.283, "mean_absolute_difference_as_percent_of_the_mean_size": 10.0, "mean_absolute_difference_in_changes_between_members_as_percent_of_their_mean_size": 57.1}}}, {"quantity": "the saddle's energy from the gas, in eV", "methods_and_checks": ["Plane-wave PAW DFT on slabs in VASP 6.6.1, with no zero-point terms. A learned potential proposed the structures, r²SCAN+rVV10 converged them, and any other method is a single point on those. Where 17 saddles from the same search were set against experiments, mostly for small molecules on silicon and metals, r²SCAN+rVV10's energy from the gas was off by 0.38 eV on average (70% of their mean size), and too low in 16. Against seven measured activation energies of eliminations from silanes, halodisilanes and germanes in the gas, r²SCAN+rVV10 with zero-point terms was off by 0.18 eV on average (8%), and missed our mark on the changes between like reactions (0.28 eV off, or about 100% of their mean size). On those molecules ωB97M-V (7%) and CCSD(T) (5%) met our marks. The highest step of one atom's removal didn't predict the measured activation energies of eight whole etches of Si and SiO₂, and missed our mark. Three of those, all by halogens or their atoms, had a stage for which no path to a stable product was found, and the other five were off by 0.8 eV on average (about 80%). These checks, and any counts of repeated searches, are from calculations in our DFT code, another code. The quickest 26 of 28 steps that were searched afresh in both codes had the same sort of outcome, though in one a search found only a part of the path. Their r²SCAN+rVV10 barriers and other energies differed by a mean 0.018 eV (under 2%), and by at most 0.05 eV but for two reaction energies (0.13 and 0.28 eV), whose searches probably found different products. The other 2 weren't compared. RPBE has no dispersion term, so can put a state that dispersion binds, as it does a large adsorbed molecule, far too high. The methods' agreement is therefore also counted without it. A value “on a cluster” is a hybrid's on the slab, corrected to the named method on a cluster that is cut from it, and so isn't independent of that hybrid's."], "members": [{"member": "Ge(100)-(2×1), with one H on each dimer atom; site 1; (*Ge)₂(*GeH)GeH; bond to *Ge (a back bond)", "r²SCAN+rVV10": 2.53, "HSE06-D3(BJ)": 2.55, "rev-vdW-DF2": 2.15, "RPBE": 2.34, "ωB97M-V on a cluster": 2.82}, {"member": "Ge(100)-(2×1), with one H on each dimer atom; site 1; (*Ge)₂(*GeH)GeH; bond to *GeH (a dimer bond)", "r²SCAN+rVV10": 2.11, "HSE06-D3(BJ)": 2.03, "rev-vdW-DF2": 1.81, "RPBE": 2.02, "ωB97M-V on a cluster": 2.03}, {"member": "Ge(110), with one H on each top Ge atom; site 1; (*Ge)(*GeH)₂GeH; bond to *Ge (a back bond)", "r²SCAN+rVV10": 2.54, "HSE06-D3(BJ)": 2.5, "rev-vdW-DF2": 2.27, "RPBE": 2.41, "ωB97M-V on a cluster": 2.62}, {"member": "Ge(110), with one H on each top Ge atom; site 1; (*Ge)(*GeH)₂GeH; bond to *GeH (a chain bond)", "r²SCAN+rVV10": 2.84, "CCSD(T) on a cluster": 3.12, "HSE06-D3(BJ)": 2.81, "rev-vdW-DF2": 2.66, "RPBE": 2.95, "ωB97M-V on a cluster": 2.96}, {"member": "Ge(111), with one H on each top Ge atom; site 1; (*Ge)₃GeH; bond to *Ge (a back bond)", "r²SCAN+rVV10": 2.75, "HSE06-D3(BJ)": 2.74, "rev-vdW-DF2": 2.61, "RPBE": 2.86, "ωB97M-V on a cluster": 2.91}, {"member": "Si(110), with one H on each top Si atom; site 1; (*Si)(*SiH)₂SiH; bond to *Si (a back bond)", "r²SCAN+rVV10": 2.72, "CCSD(T) on a cluster": 2.93, "HSE06-D3(BJ)": 2.65, "rev-vdW-DF2": 2.61, "RPBE": 2.76, "ωB97M-V on a cluster": 2.84}, {"member": "Si(110), with one H on each top Si atom; site 1; (*Si)(*SiH)₂SiH; bond to *SiH (a chain bond)", "r²SCAN+rVV10": 2.85, "CCSD(T) on a cluster": 3.16, "HSE06-D3(BJ)": 2.87, "rev-vdW-DF2": 2.79, "RPBE": 3.04, "ωB97M-V on a cluster": 3.09}], "agreement": {"margin": 0.03, "all methods but RPBE and ωB97M-V on a cluster and CCSD(T) on a cluster": {"on_each_member's_sign": {"agree": 7, "disagree": 0}, "on_each_pair's_order": {"agree": 18, "disagree": 1, "too_close_to_tell": 2}}, "all methods": {"on_each_member's_sign": {"agree": 7, "disagree": 0}, "on_each_pair's_order": {"agree": 17, "disagree": 1, "too_close_to_tell": 3}}, "HSE06-D3(BJ) against r²SCAN+rVV10": {"on_each_member's_sign": {"agree": 7, "disagree": 0}, "on_each_pair's_order": {"agree": 18, "disagree": 0, "too_close_to_tell": 3}, "mean_difference": -0.0271, "mean_absolute_difference_as_percent_of_the_mean_size": 1.5, "mean_absolute_difference_in_changes_between_members_as_percent_of_their_mean_size": 16.7}, "rev-vdW-DF2 against r²SCAN+rVV10": {"on_each_member's_sign": {"agree": 7, "disagree": 0}, "on_each_pair's_order": {"agree": 18, "disagree": 0, "too_close_to_tell": 3}, "mean_difference": -0.206, "mean_absolute_difference_as_percent_of_the_mean_size": 7.9, "mean_absolute_difference_in_changes_between_members_as_percent_of_their_mean_size": 48.2}, "RPBE against r²SCAN+rVV10": {"on_each_member's_sign": {"agree": 7, "disagree": 0}, "on_each_pair's_order": {"agree": 18, "disagree": 0, "too_close_to_tell": 3}, "mean_difference": 0.00571, "mean_absolute_difference_as_percent_of_the_mean_size": 4.7, "mean_absolute_difference_in_changes_between_members_as_percent_of_their_mean_size": 59.7}, "ωB97M-V on a cluster against r²SCAN+rVV10": {"on_each_member's_sign": {"agree": 7, "disagree": 0}, "on_each_pair's_order": {"agree": 17, "disagree": 0, "too_close_to_tell": 4}, "mean_difference": 0.133, "mean_absolute_difference_as_percent_of_the_mean_size": 5.9, "mean_absolute_difference_in_changes_between_members_as_percent_of_their_mean_size": 48.2}, "CCSD(T) on a cluster against r²SCAN+rVV10": {"on_each_member's_sign": {"agree": 3, "disagree": 0}, "on_each_pair's_order": {"agree": 2, "disagree": 0, "too_close_to_tell": 1}, "mean_difference": 0.267, "mean_absolute_difference_as_percent_of_the_mean_size": 9.5, "mean_absolute_difference_in_changes_between_members_as_percent_of_their_mean_size": 76.9}}}, {"quantity": "the adsorption energy, in eV", "methods_and_checks": ["Plane-wave PAW DFT on slabs in VASP 6.6.1, with no zero-point terms. A learned potential proposed the structures, r²SCAN+rVV10 converged them, and any other method is a single point on those. Where 17 saddles from the same search were set against experiments, mostly for small molecules on silicon and metals, r²SCAN+rVV10's energy from the gas was off by 0.38 eV on average (70% of their mean size), and too low in 16. Against seven measured activation energies of eliminations from silanes, halodisilanes and germanes in the gas, r²SCAN+rVV10 with zero-point terms was off by 0.18 eV on average (8%), and missed our mark on the changes between like reactions (0.28 eV off, or about 100% of their mean size). On those molecules ωB97M-V (7%) and CCSD(T) (5%) met our marks. The highest step of one atom's removal didn't predict the measured activation energies of eight whole etches of Si and SiO₂, and missed our mark. Three of those, all by halogens or their atoms, had a stage for which no path to a stable product was found, and the other five were off by 0.8 eV on average (about 80%). These checks, and any counts of repeated searches, are from calculations in our DFT code, another code. The quickest 26 of 28 steps that were searched afresh in both codes had the same sort of outcome, though in one a search found only a part of the path. Their r²SCAN+rVV10 barriers and other energies differed by a mean 0.018 eV (under 2%), and by at most 0.05 eV but for two reaction energies (0.13 and 0.28 eV), whose searches probably found different products. The other 2 weren't compared. RPBE has no dispersion term, so can put a state that dispersion binds, as it does a large adsorbed molecule, far too high. The methods' agreement is therefore also counted without it. A value “on a cluster” is a hybrid's on the slab, corrected to the named method on a cluster that is cut from it, and so isn't independent of that hybrid's."], "members": [{"member": "Ge(100)-(2×1), with one H on each dimer atom; site 1; (*Ge)₂(*GeH)GeH; bond to *Ge (a back bond)", "r²SCAN+rVV10": -0.05, "HSE06-D3(BJ)": -0.09, "rev-vdW-DF2": -0.06, "RPBE": 0.07, "ωB97M-V on a cluster": -0.08}, {"member": "Ge(100)-(2×1), with one H on each dimer atom; site 1; (*Ge)₂(*GeH)GeH; bond to *GeH (a dimer bond)", "r²SCAN+rVV10": -0.01, "HSE06-D3(BJ)": -0.04, "rev-vdW-DF2": -0.02, "RPBE": 0.0, "ωB97M-V on a cluster": -0.03}, {"member": "Ge(110), with one H on each top Ge atom; site 1; (*Ge)(*GeH)₂GeH; bond to *Ge (a back bond)", "r²SCAN+rVV10": -0.03, "HSE06-D3(BJ)": -0.05, "rev-vdW-DF2": -0.04, "RPBE": 0.02, "ωB97M-V on a cluster": -0.04}, {"member": "Ge(110), with one H on each top Ge atom; site 1; (*Ge)(*GeH)₂GeH; bond to *GeH (a chain bond)", "r²SCAN+rVV10": -0.03, "CCSD(T) on a cluster": -0.04, "HSE06-D3(BJ)": -0.05, "rev-vdW-DF2": -0.04, "RPBE": 0.01, "ωB97M-V on a cluster": -0.04}, {"member": "Ge(111), with one H on each top Ge atom; site 1; (*Ge)₃GeH; bond to *Ge (a back bond)", "r²SCAN+rVV10": -0.02, "HSE06-D3(BJ)": -0.05, "rev-vdW-DF2": -0.03, "RPBE": 0.02, "ωB97M-V on a cluster": -0.03}, {"member": "Si(110), with one H on each top Si atom; site 1; (*Si)(*SiH)₂SiH; bond to *Si (a back bond)", "r²SCAN+rVV10": -0.02, "CCSD(T) on a cluster": -0.05, "HSE06-D3(BJ)": -0.05, "rev-vdW-DF2": -0.04, "RPBE": 0.01, "ωB97M-V on a cluster": -0.04}, {"member": "Si(110), with one H on each top Si atom; site 1; (*Si)(*SiH)₂SiH; bond to *SiH (a chain bond)", "r²SCAN+rVV10": -0.03, "CCSD(T) on a cluster": -0.04, "HSE06-D3(BJ)": -0.05, "rev-vdW-DF2": -0.04, "RPBE": 0.01, "ωB97M-V on a cluster": -0.04}], "agreement": {"margin": 0.03, "all methods but RPBE and ωB97M-V on a cluster and CCSD(T) on a cluster": {"on_each_member's_sign": {"agree": 1, "disagree": 0, "too_close_to_tell": 6}, "on_each_pair's_order": {"agree": 1, "disagree": 0, "too_close_to_tell": 20}}, "all methods": {"on_each_member's_sign": {"agree": 0, "disagree": 1, "too_close_to_tell": 6}, "on_each_pair's_order": {"agree": 0, "disagree": 6, "too_close_to_tell": 15}}, "HSE06-D3(BJ) against r²SCAN+rVV10": {"on_each_member's_sign": {"agree": 1, "disagree": 0, "too_close_to_tell": 6}, "on_each_pair's_order": {"agree": 1, "disagree": 0, "too_close_to_tell": 20}, "mean_difference": -0.0271, "mean_absolute_difference_as_percent_of_the_mean_size": null, "mean_absolute_difference_in_changes_between_members_as_percent_of_their_mean_size": null}, "rev-vdW-DF2 against r²SCAN+rVV10": {"on_each_member's_sign": {"agree": 1, "disagree": 0, "too_close_to_tell": 6}, "on_each_pair's_order": {"agree": 1, "disagree": 0, "too_close_to_tell": 20}, "mean_difference": -0.0114, "mean_absolute_difference_as_percent_of_the_mean_size": null, "mean_absolute_difference_in_changes_between_members_as_percent_of_their_mean_size": null}, "RPBE against r²SCAN+rVV10": {"on_each_member's_sign": {"agree": 0, "disagree": 1, "too_close_to_tell": 6}, "on_each_pair's_order": {"agree": 0, "disagree": 1, "too_close_to_tell": 20}, "mean_difference": 0.0471, "mean_absolute_difference_as_percent_of_the_mean_size": null, "mean_absolute_difference_in_changes_between_members_as_percent_of_their_mean_size": null}, "ωB97M-V on a cluster against r²SCAN+rVV10": {"on_each_member's_sign": {"agree": 1, "disagree": 0, "too_close_to_tell": 6}, "on_each_pair's_order": {"agree": 1, "disagree": 0, "too_close_to_tell": 20}, "mean_difference": -0.0157, "mean_absolute_difference_as_percent_of_the_mean_size": null, "mean_absolute_difference_in_changes_between_members_as_percent_of_their_mean_size": null}, "CCSD(T) on a cluster against r²SCAN+rVV10": {"on_each_member's_sign": {"agree": 0, "disagree": 0, "too_close_to_tell": 3}, "on_each_pair's_order": {"agree": 0, "disagree": 0, "too_close_to_tell": 3}, "mean_difference": -0.0167, "mean_absolute_difference_as_percent_of_the_mean_size": null, "mean_absolute_difference_in_changes_between_members_as_percent_of_their_mean_size": null}}}, {"quantity": "the reaction energy, in eV", "methods_and_checks": ["Plane-wave PAW DFT on slabs in VASP 6.6.1, with no zero-point terms. A learned potential proposed the structures, r²SCAN+rVV10 converged them, and any other method is a single point on those. Where 17 saddles from the same search were set against experiments, mostly for small molecules on silicon and metals, r²SCAN+rVV10's energy from the gas was off by 0.38 eV on average (70% of their mean size), and too low in 16. Against seven measured activation energies of eliminations from silanes, halodisilanes and germanes in the gas, r²SCAN+rVV10 with zero-point terms was off by 0.18 eV on average (8%), and missed our mark on the changes between like reactions (0.28 eV off, or about 100% of their mean size). On those molecules ωB97M-V (7%) and CCSD(T) (5%) met our marks. The highest step of one atom's removal didn't predict the measured activation energies of eight whole etches of Si and SiO₂, and missed our mark. Three of those, all by halogens or their atoms, had a stage for which no path to a stable product was found, and the other five were off by 0.8 eV on average (about 80%). These checks, and any counts of repeated searches, are from calculations in our DFT code, another code. The quickest 26 of 28 steps that were searched afresh in both codes had the same sort of outcome, though in one a search found only a part of the path. Their r²SCAN+rVV10 barriers and other energies differed by a mean 0.018 eV (under 2%), and by at most 0.05 eV but for two reaction energies (0.13 and 0.28 eV), whose searches probably found different products. The other 2 weren't compared. RPBE has no dispersion term, so can put a state that dispersion binds, as it does a large adsorbed molecule, far too high. The methods' agreement is therefore also counted without it. A value “on a cluster” is a hybrid's on the slab, corrected to the named method on a cluster that is cut from it, and so isn't independent of that hybrid's."], "members": [{"member": "Ge(100)-(2×1), with one H on each dimer atom; site 1; (*Ge)₂(*GeH)GeH; bond to *Ge (a back bond)", "r²SCAN+rVV10": 0.77, "HSE06-D3(BJ)": 0.75, "rev-vdW-DF2": 0.82, "RPBE": 0.98, "ωB97M-V on a cluster": 0.71}, {"member": "Ge(100)-(2×1), with one H on each dimer atom; site 1; (*Ge)₂(*GeH)GeH; bond to *GeH (a dimer bond)", "r²SCAN+rVV10": 0.02, "HSE06-D3(BJ)": -0.04, "rev-vdW-DF2": 0.08, "RPBE": 0.27, "ωB97M-V on a cluster": -0.09}, {"member": "Ge(110), with one H on each top Ge atom; site 1; (*Ge)(*GeH)₂GeH; bond to *Ge (a back bond)", "r²SCAN+rVV10": 0.61, "HSE06-D3(BJ)": 0.62, "rev-vdW-DF2": 0.61, "RPBE": 0.66, "ωB97M-V on a cluster": 0.57}, {"member": "Ge(110), with one H on each top Ge atom; site 1; (*Ge)(*GeH)₂GeH; bond to *GeH (a chain bond)", "r²SCAN+rVV10": 0.94, "CCSD(T) on a cluster": 0.91, "HSE06-D3(BJ)": 0.89, "rev-vdW-DF2": 1.0, "RPBE": 1.27, "ωB97M-V on a cluster": 0.83}, {"member": "Ge(111), with one H on each top Ge atom; site 1; (*Ge)₃GeH; bond to *Ge (a back bond)", "r²SCAN+rVV10": 1.07, "HSE06-D3(BJ)": 1.04, "rev-vdW-DF2": 1.12, "RPBE": 1.34, "ωB97M-V on a cluster": 1.0}, {"member": "Si(110), with one H on each top Si atom; site 1; (*Si)(*SiH)₂SiH; bond to *Si (a back bond)", "r²SCAN+rVV10": 0.41, "CCSD(T) on a cluster": 0.42, "HSE06-D3(BJ)": 0.45, "rev-vdW-DF2": 0.43, "RPBE": 0.53, "ωB97M-V on a cluster": 0.34}, {"member": "Si(110), with one H on each top Si atom; site 1; (*Si)(*SiH)₂SiH; bond to *SiH (a chain bond)", "r²SCAN+rVV10": 0.82, "CCSD(T) on a cluster": 0.75, "HSE06-D3(BJ)": 0.77, "rev-vdW-DF2": 0.86, "RPBE": 1.15, "ωB97M-V on a cluster": 0.65}], "agreement": {"margin": 0.03, "all methods but RPBE and ωB97M-V on a cluster and CCSD(T) on a cluster": {"on_each_member's_sign": {"agree": 6, "disagree": 1}, "on_each_pair's_order": {"agree": 20, "disagree": 0, "too_close_to_tell": 1}}, "all methods": {"on_each_member's_sign": {"agree": 6, "disagree": 1}, "on_each_pair's_order": {"agree": 20, "disagree": 1}}, "HSE06-D3(BJ) against r²SCAN+rVV10": {"on_each_member's_sign": {"agree": 6, "disagree": 0, "too_close_to_tell": 1}, "on_each_pair's_order": {"agree": 20, "disagree": 0, "too_close_to_tell": 1}, "mean_difference": -0.0229, "mean_absolute_difference_as_percent_of_the_mean_size": 5.6, "mean_absolute_difference_in_changes_between_members_as_percent_of_their_mean_size": 10.2}, "rev-vdW-DF2 against r²SCAN+rVV10": {"on_each_member's_sign": {"agree": 6, "disagree": 0, "too_close_to_tell": 1}, "on_each_pair's_order": {"agree": 21, "disagree": 0}, "mean_difference": 0.04, "mean_absolute_difference_as_percent_of_the_mean_size": 6.0, "mean_absolute_difference_in_changes_between_members_as_percent_of_their_mean_size": 6.1}, "RPBE against r²SCAN+rVV10": {"on_each_member's_sign": {"agree": 6, "disagree": 0, "too_close_to_tell": 1}, "on_each_pair's_order": {"agree": 21, "disagree": 0}, "mean_difference": 0.223, "mean_absolute_difference_as_percent_of_the_mean_size": 33.6, "mean_absolute_difference_in_changes_between_members_as_percent_of_their_mean_size": 29.9}, "ωB97M-V on a cluster against r²SCAN+rVV10": {"on_each_member's_sign": {"agree": 6, "disagree": 0, "too_close_to_tell": 1}, "on_each_pair's_order": {"agree": 20, "disagree": 1}, "mean_difference": -0.09, "mean_absolute_difference_as_percent_of_the_mean_size": 13.6, "mean_absolute_difference_in_changes_between_members_as_percent_of_their_mean_size": 12.0}, "CCSD(T) on a cluster against r²SCAN+rVV10": {"on_each_member's_sign": {"agree": 3, "disagree": 0}, "on_each_pair's_order": {"agree": 3, "disagree": 0}, "mean_difference": -0.03, "mean_absolute_difference_as_percent_of_the_mean_size": 5.1, "mean_absolute_difference_in_changes_between_members_as_percent_of_their_mean_size": 15.1}}}]}